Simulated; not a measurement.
{"formula": "YCrTaO6", "space_group": "P-31c", "property": "magnetic ground state among collinear orders", "method": {"name": "r²SCAN+U (U = 1 eV on Cr)", "program": "dft", "known_error": "On oxides and halides with a U in our tests, it told rightly whether a magnet has a net moment or is an antiferromagnet in 158 of 184, missed measured ordered moments by 0.3 μB on average, and gave an order to 10 of 11 that really have none. Its competing phases and elements may have used one too. Put on one zero, their energies agreed within 0.13 meV per atom in nine of ten, but about one magnetic run in fifty ended in another state."}, "notes": ["The moments are spins alone, and a site's is that within a sphere whose radius is about 0.4 of its atom's shortest bond.", "The values with spin–orbit coupling rest on a further run, with no atom moved and the spins started along c. All the others leave it out."], "caution": "Some of these results are doubtful; see the notes after them.", "structure": {"cell": {"a": 5.099, "c": 9.709}, "sites": [["Y", "2b", 0, 0, 0], ["Cr", "2c", "1/3", "2/3", 0.25], ["Ta", "2d", "2/3", "1/3", 0.25], ["O", "12i", 0.0097, 0.366, 0.1404]], "relaxed_in": "r²SCAN+U (U = 1 eV on Cr)", "starting_structure": "a calculated one from the Open Quantum Materials Database"}, "values": {"magnetic_order": "ferromagnetic", "kind_of_order_is_decided_in_this_method": true, "net_moment_μB_per_formula_unit": 2.0, "magnetisation_T": 0.21, "site_moments_μB": {"Cr": 1.72}, "with_spin_orbit": {"sizes_of_spin_moments_μB": {"Cr": 1.71}, "net_spin_moment_μB_per_formula_unit": 2.0}, "without_it_on_the_same_k_points": {"sizes_of_spin_moments_μB": {"Cr": 1.72}, "net_spin_moment_μB_per_formula_unit": 2.0}, "list_of_orders": [{"order": "parallel spins", "energy_meV_per_magnetic_atom": 0}, {"order": "spins opposed in none of the Cr–Cr pairs at 5.10 Å and half at 5.68 Å", "energy_meV_per_magnetic_atom": 2.0}, {"order": "spins opposed in 2/3 of the Cr–Cr pairs at 5.10 Å and 1/3 at 5.68 Å", "energy_meV_per_magnetic_atom": 3.1}, {"order": "spins opposed in 2/3 of the Cr–Cr pairs at 5.10 Å and half at 5.68 Å", "energy_meV_per_magnetic_atom": 3.8}]}, "ground_state": {"method": "r²SCAN+U", "program": "dft", "energy_above_hull_meV_per_atom": 84}, "notes_on_the_results": {"notes": ["By their coarse meshes of k-points, the list's energies can be several meV off.", "This is the lowest state found from seven collinear starts. The list's distances and energies, per Cr, are from rougher runs with fewer k-points, on the structure relaxed from parallel spins. With the full k-points, and relaxed only where that promised a gain, the best other state lies 2.0 meV per Cr higher. The list leaves out further states, from +3.9 up.", "The electrons with a U may settle in several states, and this is the lowest that a search found in this cell.", "In our tests on oxides of tetravalent or pentavalent Cr, so narrow a gap in r²SCAN with a U was typically a quarter of HSE06's. So it may be several times too narrow, though the only one that we could set against measurement was too wide."]}}